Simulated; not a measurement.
{"formula": "IrPtCu2", "space_group": "R-3m", "property": "Mössbauer parameters", "of": {"nucleus": "193Ir"}, "method": {"name": "r²SCAN", "program": "dft", "known_error": "These runs use the DFT code's usual PAW data, as the ground state did."}, "notes": ["The hyperfine field rests on the calculated magnetic order, leaves out its orbital and dipolar parts, which can be as large, and isn't given as a value. It has hardly been tested at this nucleus, and may be several times off.", "Spin–orbit coupling is left out, which can move the gradients at and beside Ir and Pt. In our tests it moved some heavy elements' by next to nothing, and Bi's in Bi₂Se₃ by over half.", "The gradients are those of the magnetic state, whose order, uneven filling of the orbitals or slight distortion can give a site a gradient or an asymmetry that the structure's symmetry forbids.", "The line was fitted to shifts from −2.26 to +0.26 mm/s, so one outside that range may be further off."], "caution": "The crystal's structure or ground state is in some doubt; see the notes after the results.", "values": {"sites": {"Ir": {"isomer_shift_mm_per_s": 0.32, "quadrupole_splitting_mm_per_s": 0.82, "Vzz_1e21_V_per_m2": 5.32, "asymmetry": 0, "Vzz_axis": "along c", "contact_hyperfine_field_T": null}}}, "structure": {"cell": {"a": 2.692, "c": 25.557}, "sites": [["Ir", "3a", 0, 0, 0], ["Pt", "3b", 0, 0, 0.5], ["Cu", "6c", 0, 0, 0.2509]], "relaxed_in": "r²SCAN", "starting_structure": "a calculated one from the Alexandria database"}, "ground_state": {"method": "r²SCAN", "program": "dft", "energy_above_hull_meV_per_atom": 87, "magnetic_order": "ferromagnetic", "kind_of_order_is_decided_in_this_method": false}, "notes_on_the_results": {"notes": ["The parameters are for atoms at rest. Velocities are for the γ ray of 73 keV. The splitting has the sign of eQVzz, for the ground level's tabulated quadrupole moment Q of +751 mb (Stone, IAEA, INDC(NDS)-0833, 2021).", "At Ir, a coarser mesh of k-points changes the quadrupole splitting by 0.04 mm/s.", "At Ir the calculation gives a contact hyperfine field of −10.2 T, counted as positive along the crystal's net spin moment.", "By Löwdin's projections in the DFT code, Ir's d orbitals hold 8.04 electrons, and dxy + dx²−y² − (dxz + dyz)/2 − dz² is −0.31, with z along the axis of Vzz. These counts move charge from anions to cations, so they compare only between sites with like neighbours, and to about 0.03 electron. A positive imbalance makes Vzz more positive, but uneven p orbitals, which aren't counted, often outweigh it.", "The isomer shift is against Ir metal, from the density at the nucleus by a straight line that is fitted to the measured shifts of 7 sites. So few sites make the known error itself unsure, and five of them are complex ions, which we calculated in salts of our own choice.", "The remaining notes are on the crystal's structure and ground state.", "The magnetic order is undecided, since the lowest states are too close to rank with confidence. DFT often gives a metal weak moments that the real one lacks, so this one's may not be real.", "The moments vanish in a run with spin–orbit coupling, so the magnetic order that is given may exist only without it."]}, "run_times": {"this_property": ["r²SCAN single point with electric field gradients (4 atoms, 21,296 k-points, spin-polarised): 2.0 min on 16 vCPUs (Intel Xeon).", "r²SCAN single point with electric field gradients on a coarser k-mesh as a check (4 atoms, 8,192 k-points, spin-polarised): 39 s on 16 vCPUs (Intel Xeon).", "r²SCAN single point (4 atoms, 5,400 k-points, spin-polarised): 50 s on 16 vCPUs (AMD EPYC).", "Together these used 56 vCPU-minutes."]}}